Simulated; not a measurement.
{"formula": "Y3NbFe8", "space_group": "R3m", "property": "electric field gradients and quadrupole couplings", "method": {"name": "r²SCAN", "program": "dft", "known_error": "In our tests on 74 crystals, none a known magnet or with a U, 83 quadrupole couplings lay typically 10% from the measured ones, but small ones can be far off, and in four salts with nearly degenerate d orbitals Fe's Mössbauer splittings were mostly 1.6 to 3 times too large."}, "notes": ["The gradients are for atoms at rest. Vzz is the tensor's principal value of largest size. A coupling is the size of eQVzz/h, for the isotope's tabulated quadrupole moment Q (Stone, IAEA, INDC(NDS)-0833, 2021). A site's number counts its element's sites in the structure's order.", "The gradients are those of the magnetic state, whose order, uneven filling of the orbitals or slight distortion can give a site a gradient or an asymmetry that the structure's symmetry forbids. Where it makes a site's atoms differ, the largest is given. An NQR line leaves out the hyperfine field of that order, which would split it.", "The remaining notes are on the crystal's structure and ground state.", "r²SCAN puts the magnetic metals Cr, Fe and Co too low in energy beside many of their compounds, so one that has been made can seem unstable, most of all where that element is among its competing phases.", "r²SCAN can give a metal moments that are too large, or that the real one lacks, and can choose the wrong order."], "values": {"sites": {"Y1": {"Vzz_1e21_V_per_m2": 2.21, "asymmetry": 0.0}, "Y2": {"Vzz_1e21_V_per_m2": -0.36, "asymmetry": 0.0}, "Y3": {"Vzz_1e21_V_per_m2": -2.12, "asymmetry": 0.0}, "Nb": {"Vzz_1e21_V_per_m2": -1.2, "asymmetry": 0.0, "Vzz_axis": "along c (towards a neighbouring Y)", "isotope": "93Nb", "quadrupole_coupling_size_MHz": 9.26, "highest_NQR_line_MHz": 1.54}, "Fe1": {"Vzz_1e21_V_per_m2": -7.51, "asymmetry": 0.0}, "Fe2": {"Vzz_1e21_V_per_m2": -5.05, "asymmetry": 0.0}, "Fe3": {"Vzz_1e21_V_per_m2": -6.0, "asymmetry": 0.05}, "Fe4": {"Vzz_1e21_V_per_m2": -6.05, "asymmetry": 0.07}}}, "structure": {"cell": {"a": 5.126, "c": 25.099}, "sites": [["Y", "3a", 0, 0, 0], ["Y", "3a", 0, 0, 0.1258], ["Y", "3a", 0, 0, 0.5021], ["Nb", "3a", 0, 0, 0.6264], ["Fe", "3a", 0, 0, 0.313], ["Fe", "3a", 0, 0, 0.8133], ["Fe", "9b", 0.166, 0.834, 0.8987], ["Fe", "9b", 0.1679, 0.8321, 0.3941]], "relaxed_in": "r²SCAN", "starting_structure": "a calculated one from the Alexandria database"}, "ground_state": {"method": "r²SCAN", "program": "dft", "energy_above_hull_meV_per_atom": 51, "magnetic_order": "ferrimagnetic"}, "notes_on_the_results": {"notes": ["By Löwdin's projections, Nb's d orbitals hold 4.28 electrons, and dxy + dx²−y² − (dxz + dyz)/2 − dz² is −0.04, with z along the axis of Vzz. These counts move charge from anions to cations, so they compare only between sites with like neighbours, and to about 0.03 electron. A positive imbalance makes Vzz more positive, but uneven p orbitals, which aren't counted, often outweigh it.", "At Y1, Y2, Y3, Fe1, Fe2, Fe3 and Fe4, a coarser mesh of k-points may change the gradient by up to a quarter, or by 0.04 × 10²¹ V/m² where it is small."]}, "run_times": {"this_property": ["r²SCAN single point with electric field gradients, 2 runs (12 atoms, spin-polarised): 45 s (500 k-points) and 96 s (1,323 k-points) on 16 vCPUs (AMD EPYC).", "r²SCAN single point (12 atoms, 500 k-points, spin-polarised): 57 s on 16 vCPUs (AMD EPYC).", "Together these used 53 vCPU-minutes."]}}